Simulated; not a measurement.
{"formula": "Zr3Co", "space_group": "Pnma", "property": "magnetic ground state among collinear orders", "method": {"name": "r²SCAN", "program": "dft", "known_error": "On metals of V to Ni other than oxides and halides in our tests, it told rightly whether a magnet has a net moment or is an antiferromagnet in 82 of 96, made strong magnets' net moments 14% too large on average, and gave moments to 13 of 22 that have no magnetic order. Its competing phases and elements may have used any of our builds. Put on one zero, their energies agreed within 0.13 meV per atom in nine of ten, but about one magnetic run in fifty ended in another state."}, "notes": ["r²SCAN puts the magnetic metals Cr, Fe and Co too low in energy beside many of their compounds, so one that has been made can seem unstable, most of all where that element is among its competing phases."], "caution": "Some of these results are doubtful; see the notes after them.", "values": {"magnetic_order": "none", "kind_of_order_is_decided_in_this_method": true, "net_moment_μB_per_formula_unit": 0.0}, "structure": {"cell": {"a": 6.146, "b": 9.139, "c": 5.735}, "sites": [["Zr", "4c", 0.036, 0.25, 0.1557], ["Zr", "8d", 0.1809, 0.0636, 0.6684], ["Co", "4c", 0.385, 0.25, 0.9222]], "relaxed_in": "r²SCAN", "starting_structure": "a calculated one from the Alexandria database"}, "ground_state": {"method": "r²SCAN", "program": "dft", "energy_above_hull_meV_per_atom": 41}, "notes_on_the_results": {"notes": ["Another structure of this formula, a measured one (COD 1524752) in space group Cmcm, lies 17 meV per atom below the crystal.", "No lower state came from starting with parallel or opposed spins."]}}